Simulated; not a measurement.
{"formula": "SnGe(PO4)2", "space_group": "C2/m", "property": "Seebeck coefficient against doping and temperature", "of": {"carriers": "holes"}, "method": {"name": "Boltzmann equation at a constant relaxation time, on HSE06's bands with spin–orbit coupling, as our own script fitted them to its levels and r²SCAN's", "program": "The DFT code and BoltzTraP2 26.3.1", "known_error": "In our only tests with gaps over 1 eV in r²SCAN, on three oxides and TiCoSb, whose gaps reach 2.2 eV, it fell short of all 14 measured coefficients, typically by a third."}, "notes": ["BoltzTraP2 interpolated the bands from 394 k-points that symmetry leaves distinct, and misses further points near the edges by about 1 meV.", "Each mass is that of one parabolic band with as many holes and the same conductivity or Seebeck coefficient.", "The values without an axis are for grains of all orientations side by side. In so low a symmetry the axes are the conductivity's principal ones, which are found anew at each doping and temperature.", "While one sign of carrier conducts, the coefficient depends on how the relaxation time changes with energy, and not on its length. The second set of values has scattering in proportion to the density of states, which in doped crystals missed measurements by more, nearly always falling short, and sometimes had the wrong sign.", "Doping only moves the Fermi level in the static crystal's bands, which is crude at 10²¹ per cm³. Phonon drag and polarons are left out, and whether the crystal can be so doped or so heated isn't calculated.", "The remaining notes are on the crystal's structure and ground state.", "The gap in r²SCAN is typically 20 to 30% too narrow, by our tests."], "caution": "Some of these results are doubtful; see the notes after them.", "structure": {"cell": {"a": 7.846, "b": 5.111, "c": 7.329, "beta": 93.12}, "sites": [["Sn", "2a", 0, 0, 0], ["Ge", "2c", 0, 0, 0.5], ["P", "4i", 0.3641, 0, 0.707], ["O", "4i", 0.231, 0, 0.5475], ["O", "4i", 0.301, 0, 0.8976], ["O", "8j", 0.0214, 0.2528, 0.3136]], "relaxed_in": "r²SCAN", "starting_structure": "a calculated one from the Open Quantum Materials Database"}, "values": {"net_doping_per_cm3": [1e+18, 1e+19, 1e+20, 1e+21], "seebeck_coefficient_microvolt_per_K": {"300 K": [695, 497, 301, 121], "600 K": [770, 571, 373, 180], "900 K": [803, 605, 406, 209]}, "seebeck_coefficient_with_scattering_by_density_of_states_microvolt_per_K": {"300 K": [645, 448, 255, 95], "600 K": [740, 542, 345, 160], "900 K": [804, 606, 408, 222]}, "seebeck_coefficient_by_axis_microvolt_per_K": {"best conducting": {"300 K": [690, 492, 296, 116], "600 K": [763, 564, 367, 173], "900 K": [797, 599, 400, 203]}, "second": {"300 K": [704, 506, 310, 128], "600 K": [776, 578, 380, 185], "900 K": [806, 607, 409, 210]}, "third": {"300 K": [710, 512, 316, 148], "600 K": [808, 609, 412, 221], "900 K": [843, 645, 447, 249]}}, "conductivity_over_relaxation_time_1e18_per_ohm_m_s": {"300 K": [0.012, 0.12, 1.2, 10], "600 K": [0.0098, 0.098, 0.97, 9.1], "900 K": [0.0085, 0.085, 0.85, 8.0]}, "conductivity_over_relaxation_time_by_axis_1e18_per_ohm_m_s": {"best conducting": {"300 K": [0.024, 0.24, 2.4, 20], "600 K": [0.019, 0.19, 1.9, 17], "900 K": [0.016, 0.16, 1.6, 15]}, "second": {"300 K": [0.0095, 0.095, 0.94, 8.9], "600 K": [0.0084, 0.084, 0.84, 8.0], "900 K": [0.0075, 0.075, 0.75, 7.2]}, "third": {"300 K": [0.0018, 0.018, 0.18, 1.7], "600 K": [0.0019, 0.019, 0.19, 1.9], "900 K": [0.0019, 0.019, 0.19, 2.0]}}, "fermi_level_below_the_valence_band_top_eV": {"300 K": [-0.15, -0.09, -0.03, 0.06], "600 K": [-0.35, -0.23, -0.11, 0.03], "900 K": [-0.57, -0.39, -0.21, -0.02]}, "conductivity_mass_in_electron_masses": {"300 K": [2.4, 2.4, 2.4, 2.7], "600 K": [2.9, 2.9, 2.9, 3.1], "900 K": [3.3, 3.3, 3.3, 3.5]}, "seebeck_mass_in_electron_masses": {"300 K": [4.8, 4.8, 4.8, 4.5], "600 K": [4.2, 4.2, 4.2, 4.0], "900 K": [3.7, 3.7, 3.6, 3.5]}, "highest_power_factor_over_relaxation_time_1e10_W_per_m_K2_s": {"300 K": 16, "600 K": 29, "900 K": 35}, "doping_at_that_power_factor_per_cm3": {"300 K": 6e+20, "600 K": 1e+21, "900 K": 1e+21}, "seebeck_coefficient_at_that_power_factor_microvolt_per_K": {"300 K": 160, "600 K": 180, "900 K": 209}, "gap_of_these_bands_eV": 5.23}, "ground_state": {"method": "r²SCAN", "program": "dft", "energy_above_hull_meV_per_atom": 37, "magnetic_order": "none"}, "notes_on_the_results": {"notes": ["The bands are r²SCAN's, corrected by a fit to HSE06's own levels at 53 k-points. Near the edges the fit misses a point that is left out of it by about 3 meV, on average.", "The bands have a gap of 5.23 eV, against a gap of 4.38 eV in r²SCAN with spin–orbit coupling.", "Within 0.3 eV of their top, the valence bands have maxima at a point near k = (0.01, 0.46, −0.5) (2 valleys). Here k is in the reciprocal axes of the conventional cell. Valleys with a barrier of under 15 meV between them count as one.", "The highest power factor is sought among the dopings of 10¹⁷ to 10²¹ per cm³ that give the coefficient the carriers' own sign, and leave the Fermi level within 0.5 eV of the gap. At 600 and 900 K it is still rising at one of those limits."]}, "run_times": {"this_property": ["r²SCAN+SOC single point with band energies, 7 runs (12 atoms, 64 k-points): from 5 s (bands at 8 k-points) to 28 s (bands at 153 k-points) on 16 vCPUs (AMD EPYC), summing to 89 s.", "Gaussian-process model of a hybrid's correction to the bands, 3 runs: 1 to 2 s each on 4 vCPUs (AMD EPYC), summing to 5 s.", "HSE06+SOC single point with band energies, 2 runs (12 atoms, 30 k-points, light settings): 37 s (bands at 18 k-points) and 43 s (bands at 23 k-points) on 16 vCPUs (AMD EPYC).", "BoltzTraP2, band interpolation and Boltzmann transport (12 atoms, 6 bands, 394 irreducible k-points): 8 s on 4 vCPUs (AMD EPYC).", "BoltzTraP2, band interpolation and search for valleys (12 atoms, 6 bands, 394 irreducible k-points): 4 s on 4 vCPUs (AMD EPYC).", "Together these used 46 vCPU-minutes."]}}